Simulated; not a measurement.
{"formula": "CeZr2MoO8", "space_group": "Cmmm", "property": "band gap", "method": {"name": "HSE06, without phonons or spin–orbit coupling", "program": "dft", "known_error": "In our one test on a magnet of a 4d or 5d metal HSE06's gap was about 2 eV wider than the measured one, and in 44 magnetic insulators of 3d metals it missed by 0.7 eV on average."}, "notes": ["Whether the gap is direct is judged in the zone of the magnetic cell, which is twice as large as the crystal's primitive cell and folds its bands.", "An atomic sphere holds only a third to three quarters of a 4d or 5d ion's spin.", "The remaining notes are on the crystal's structure and ground state.", "The gap in r²SCAN+U may be too narrow, but a U on Mo or W can also open a gap in a crystal that is really a metal.", "r²SCAN+U can choose the wrong magnetic order, or give one to a crystal that really has none."], "caution": "Some of these results are doubtful; see the notes after them.", "values": {"band_gap_eV": 1.64, "gap_type": "indirect", "least_direct_gap_eV": 1.69, "sizes_of_the_largest_moments_within_atomic_spheres_μB": {"Mo": 1.08}}, "structure": {"cell": {"a": 6.926, "b": 6.935, "c": 6.607}, "sites": [["Ce", "2a", 0, 0, 0], ["Zr", "4l", 0, 0.5, 0.2562], ["Mo", "2d", 0, 0, 0.5], ["O", "4i", 0, 0.3179, 0], ["O", "4j", 0, 0.2964, 0.5], ["O", "8o", 0.1998, 0, 0.272]], "relaxed_in": "r²SCAN+U (U = 1 eV on Ce and 2.7 eV on Mo)", "starting_structure": "a calculated one from the Alexandria database"}, "ground_state": {"method": "r²SCAN+U", "program": "dft", "energy_above_hull_meV_per_atom": 120, "band_gap_eV": 1.2, "magnetic_order": "antiferromagnetic"}, "notes_on_the_results": {"notes": ["HSE06 can hold up moments and open a false gap in a compound of a 4d or 5d metal that is really a metal, as many ruthenates and molybdates are."]}, "run_times": {"this_property": ["HSE06 single point with band energies, 2 runs (24 atoms, 30 k-points, bands at 7 k-points, spin-polarised): 11 to 14 min each on 16 vCPUs (Intel Xeon).", "PBEsol+U single point, 2 runs (24 atoms, 12 k-points, spin-polarised): 24 to 28 s each on 4 vCPUs (Intel Xeon).", "PBEsol+U search for the lowest filling of the orbitals (24 atoms, 12 k-points, spin-polarised, light settings): 94 s on 4 vCPUs (Intel Xeon).", "Together these used 6.9 vCPU-hours."]}}